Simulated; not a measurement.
{"formula": "BaLaCuTeSe2", "space_group": "Cmcm", "property": "Seebeck coefficient against doping and temperature", "of": {"carriers": "electrons"}, "method": {"name": "Boltzmann equation at a constant relaxation time, on r²SCAN's bands with spin–orbit coupling and without rVV10", "program": "The DFT code and BoltzTraP2 26.3.1", "known_error": "In our only tests with gaps over 1 eV in r²SCAN, on three oxides and TiCoSb, whose gaps reach 2.2 eV, it fell short of all 14 measured coefficients, typically by a third. Our checks add no k-points between the lines that a note describes, so a value can occasionally be off by several times what they show, above all where many bands cross near an edge, as in a supercell."}, "notes": ["Each mass is that of one parabolic band with as many electrons and the same conductivity or Seebeck coefficient.", "The values without an axis are for grains of all orientations side by side.", "While one sign of carrier conducts, the coefficient depends on how the relaxation time changes with energy, and not on its length. The second set of values has scattering in proportion to the density of states, which in doped crystals missed measurements by more, nearly always falling short, and sometimes had the wrong sign.", "The highest power factor is sought among the dopings of 10¹⁷ to 10²¹ per cm³ that give the coefficient the carriers' own sign, and leave the Fermi level within 0.5 eV of the gap.", "Doping only moves the Fermi level in the static crystal's bands, which is crude at 10²¹ per cm³. Phonon drag and polarons are left out, and whether the crystal can be so doped or so heated isn't calculated.", "The remaining notes are on the crystal's structure and ground state.", "r²SCAN+rVV10 puts Cu's and Ag's filled d levels too high, so such a compound's gap is typically 0.6 to 1.1 eV too narrow, and can close."], "values": {"net_doping_per_cm3": [1e+18, 1e+19, 1e+20, 1e+21], "seebeck_coefficient_microvolt_per_K": {"300 K": [-455, -260, -95, -21], "600 K": [-542, -345, -160, -42], "900 K": [-590, -396, -206, -60]}, "seebeck_coefficient_with_scattering_by_density_of_states_microvolt_per_K": {"300 K": [-414, -222, -67, -4], "600 K": [-498, -301, -121, -13], "900 K": [-543, -348, -159, -24]}, "seebeck_coefficient_by_axis_microvolt_per_K": {"a": {"300 K": [-452, -258, -93, -26], "600 K": [-540, -343, -160, -50], "900 K": [-590, -397, -208, -71]}, "b": {"300 K": [-466, -270, -101, -6], "600 K": [-550, -353, -164, -18], "900 K": [-593, -396, -202, -30]}, "c": {"300 K": [-452, -258, -93, -21], "600 K": [-540, -343, -159, -40], "900 K": [-588, -394, -204, -56]}}, "conductivity_over_relaxation_time_1e18_per_ohm_m_s": {"300 K": [0.043, 0.43, 4.2, 33], "600 K": [0.042, 0.42, 4.1, 33], "900 K": [0.041, 0.4, 4.0, 32]}, "conductivity_over_relaxation_time_by_axis_1e18_per_ohm_m_s": {"a": {"300 K": [0.074, 0.74, 7.1, 59], "600 K": [0.071, 0.71, 6.9, 58], "900 K": [0.069, 0.68, 6.7, 57]}, "b": {"300 K": [0.023, 0.24, 2.6, 18], "600 K": [0.025, 0.25, 2.5, 17], "900 K": [0.025, 0.24, 2.4, 16]}, "c": {"300 K": [0.031, 0.31, 3.0, 23], "600 K": [0.03, 0.3, 2.9, 23], "900 K": [0.029, 0.28, 2.8, 22]}}, "undoped_seebeck_coefficient_microvolt_per_K": {"600 K": -223, "900 K": -249}, "undoped_seebeck_coefficient_with_scattering_by_density_of_states_microvolt_per_K": {"600 K": -525, "900 K": -483}, "undoped_seebeck_coefficient_by_axis_microvolt_per_K": {"a": {"600 K": -125, "900 K": -182}, "b": {"600 K": -769, "900 K": -599}, "c": {"600 K": -149, "900 K": -191}}, "undoped_conductivity_over_relaxation_time_1e18_per_ohm_m_s": {"600 K": 4.4e-05, "900 K": 0.0038}, "undoped_conductivity_over_relaxation_time_by_axis_1e18_per_ohm_m_s": {"a": {"600 K": 7.9e-05, "900 K": 0.0067}, "b": {"600 K": 1.9e-05, "900 K": 0.0017}, "c": {"600 K": 3.2e-05, "900 K": 0.0028}}, "undoped_carriers_of_each_sign_per_cm3": {"600 K": 630000000000000.0, "900 K": 6.2e+16}, "fermi_level_above_the_conduction_band_bottom_eV": {"300 K": [-0.07, -0.01, 0.1, 0.45], "600 K": [-0.2, -0.08, 0.08, 0.44], "900 K": [-0.35, -0.16, 0.04, 0.43]}, "conductivity_mass_in_electron_masses": {"300 K": [0.66, 0.66, 0.67, 0.84], "600 K": [0.67, 0.67, 0.69, 0.86], "900 K": [0.7, 0.7, 0.71, 0.89]}, "seebeck_mass_in_electron_masses": {"300 K": [0.74, 0.74, 0.73, 0.71], "600 K": [0.73, 0.73, 0.73, 0.7], "900 K": [0.73, 0.73, 0.72, 0.68]}, "highest_power_factor_over_relaxation_time_1e10_W_per_m_K2_s": {"300 K": 4.0, "600 K": 11, "900 K": 18}, "doping_at_that_power_factor_per_cm3": {"300 K": 5e+19, "600 K": 1e+20, "900 K": 2e+20}, "seebeck_coefficient_at_that_power_factor_microvolt_per_K": {"300 K": -137, "600 K": -139, "900 K": -146}, "gap_of_these_bands_eV": 1.19}, "structure": {"cell": {"a": 4.337, "b": 14.332, "c": 11.715}, "sites": [["Ba", "4c", 0, 0.2323, 0.25], ["La", "4a", 0, 0, 0], ["Cu", "4c", 0, 0.5278, 0.25], ["Te", "4c", 0, 0.9188, 0.25], ["Se", "8f", 0, 0.3701, 0.5797]], "relaxed_in": "r²SCAN+rVV10", "starting_structure": "a calculated one from the Open Quantum Materials Database"}, "ground_state": {"method": "r²SCAN+rVV10", "program": "dft", "energy_above_hull_meV_per_atom": 27, "magnetic_order": "none"}, "notes_on_the_results": {"notes": ["The bands have a gap of 1.19 eV, against a gap of 1.27 eV without spin–orbit coupling. r²SCAN puts empty f bands too low and filled ones too high, so these results would be unreliable if the narrow f bands of La lay near a band edge, which this calculation doesn't tell.", "Within 0.3 eV of their bottom, the conduction bands have minima at the zone-boundary point k = (0, 1, 0) (one valley). Here k is in the reciprocal axes of the conventional cell. Valleys with a barrier of under 15 meV between them count as one. Where two bands cross, the interpolation can make the crossing look like a valley.", "The sums count the calculated bands' states within 1.2 eV of the band edges, with BoltzTraP2's limit on the Fermi function's argument (fd._FD_XMAX) set to 60. For the second set, our script finds the mean squared velocity at each energy in bins of 0.005 meV, on up to eight randomly shifted k-meshes.", "BoltzTraP2 interpolated the bands from 540 k-points that symmetry leaves distinct, and misses further points near the edges by about 1 meV. The crystal's lattice planes lie up to 11.7 Å apart, so each k-point near a band edge was put on a line of 16 across the zone, at right angles to those planes. As a check, the sums were repeated with lines of half as many, and with a Fourier series that is smoother from one line to the next, each time with other random shifts. That changes the given tables of Seebeck coefficients and conductivities by 3% or less, with a coefficient's size taken as at least 86 μV/K and at most 500.", "The undoped values hang on the gap, and the coefficient above all on the assumption that electrons and holes have the same relaxation time. At 600 and 900 K they hold only for a perfect crystal, since a real one's defects can outnumber so few carriers. At 300 K so few carriers cross the gap that they aren't given."]}, "run_times": {"this_property": ["r²SCAN single point, 2 runs (12 atoms): 10 s (24 k-points) and 23 s (108 k-points) on 4 vCPUs (AMD EPYC).", "r²SCAN single point with band energies (12 atoms, 24 k-points, bands at 57 k-points): 13 s on 16 vCPUs (AMD EPYC).", "r²SCAN single point with band energies (12 atoms, 24 k-points, bands at 8 k-points): 13 s on 4 vCPUs (AMD EPYC).", "r²SCAN+SOC single point with band energies, 3 runs (12 atoms, 24 k-points): from 36 s (bands at 72 k-points) to 69 s (bands at 61 k-points) on 16 vCPUs, summing to 2.5 min.", "r²SCAN+SOC single point with band energies, 2 runs (12 atoms, 24 k-points): 2.3 min (bands at 206 k-points) and 2.5 min (bands at 205 k-points) on 16 vCPUs (Intel Xeon).", "BoltzTraP2, band interpolation and Boltzmann transport, 3 runs (12 atoms, 11 bands): from 10 s (284 irreducible k-points) to 13 s (540 irreducible k-points) on 4 vCPUs (AMD EPYC), summing to 36 s.", "BoltzTraP2, band interpolation and search for valleys (12 atoms, 11 bands, 135 irreducible k-points): 2 s on 4 vCPUs (AMD EPYC).", "Together these used 2.1 vCPU-hours."]}}